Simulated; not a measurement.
{"material": "amorphous SiO₂/largely crystalline HfO₂ with an oxide layer of 50% Dy and 50% Lu", "family": "dipole layers between amorphous silica and largely crystalline hafnia", "design": {"dopant": "Lu", "codopant": "Dy", "share": 50}, "added_cations_1e14_per_cm2": {"Dy": 3.63, "Lu": 3.63}, "method": "Learned potentials made this structure. NEP89 quenched the two films, and PET-MAD relaxed them, and then, with every mass set to 25 u, melted the middle of the stack at 5000 K, held it at 3200 K for 4.5 ps, cooled it to 1400 K in 9 ps and then to 100 K, and relaxed it. r²SCAN in our DFT code at 500 eV (PAW, Γ point, dipole correction) then relaxed it for up to 12 steps, towards 0.12 eV/Å. Atoms tagged 0 stayed where the potentials put them, and those tagged 2 moved as one body. The undoped stacks' and crystalline oxides' values were calculated beforehand in our DFT code, with the same PAW files. A threshold shift is the vacuum step of a blank, which is the same stack with a layer of HfO₂, less this stack's. The learned potential is poor for open 4f shells, so it melted Y in place of Dy, and only the DFT relaxation tells the two apart. There Dy is trivalent, with its 4f electrons held in the core, so their levels are left out of the gap.", "check_against_measurements": "This method missed its check: for six elements, differences between mean shifts were 0.32 V off, where 0.25 was allowed and predicting no change gives 0.44. That supports a large change's direction, and not its size. The other quantities are unchecked. Measured with Dy alone, in other stacks: about −0.25 V from a 1 nm cap, of which an unknown share reached the interface (Van Elshocht et al., Journal of Vacuum Science and Technology B 27, 209, 2009). No measured shift was compared for Lu.", "limits": "There is no silicon channel, gate metal or fixed charge, and the layer was put at the interface by hand. The potentials have no explicit long-range electrostatics. PET-MAD's energies favour large dipoles more than r²SCAN's do, so it probably exaggerates differences between layers. The slab's free faces can set its gap. The melt's height is fixed by an assumed volume for each oxide, which the added thickness mostly repeats.", "note": "This is one small glass. Its step scatters from glass to glass by 0.6 to 1.2 V, depending on the layer, so only the mean of many is a prediction. A state's shares are as our DFT code divides it among the atoms, and another division would give other shares.", "caution": "Some of these results are doubtful; see the notes after them.", "zero_of_the_shifts": "The blank only adds HfO₂ to HfO₂, which should shift nothing, yet its vacuum step lies 0.26 ± 0.05 V from that of the stack with no layer, for an unknown cause. So the zero of these shifts is unsure by about that much, and those from the blank were mostly more negative than the measured ones.", "threshold_shift_of_all_cells_V": {"mean": -0.386, "standard_error": 0.072, "cells": 128, "mean_from_the_stack_with_no_layer": -0.121}, "r2SCAN": {"vacuum_step_hafnia_less_silica_eV": -2.399, "slab_gap_eV": 4.043, "highest_filled_state_shares": {"O": 0.94, "Si": 0.03, "Hf": 0.0, "Lu": 0.02, "Dy": 0.01}, "lowest_empty_state_shares": {"O": 0.39, "Si": 0.0, "Hf": 0.6, "Lu": 0.0, "Dy": 0.0}, "threshold_shift_V": 0.455, "largest_force_left_eV_per_angstrom": 0.722, "dopants": {"Dy": {"effective_coordination_number": 5.86, "oxygen_bond_angstrom": 2.266, "share_of_its_oxygens_on_Si": 0.48, "share_of_its_oxygens_on_Hf": 0.62}, "Lu": {"effective_coordination_number": 4.81, "oxygen_bond_angstrom": 2.185, "share_of_its_oxygens_on_Si": 0.58, "share_of_its_oxygens_on_Hf": 0.42}}, "Si_O_Si_bridges": 39, "oxygens_on_one_Si": 18, "O_O_bonds": 0}, "structure_from_the_learned_potentials": {"cell_angstrom": [10.5, 10.5, 29.0], "elements": "O O O O O Si Si O Si Si Si Si O O O O O O Si O O O Si O Si Si O Si Si O O O O O O Si O O O O Si O O O O Si Si Si O O O Si Si Si O O O O O O O Si O O O Si O O Si Si O O Hf Hf O Hf Hf O Hf O O O O O Hf O O O O Hf O O Hf Hf Hf Hf Hf O Hf O O Hf Hf O O O O O O O O Hf O O Hf O Hf O O O O O Hf O O Hf O O O O O Hf O O O O Hf O Hf O O O Hf O Lu O O Dy Lu O Dy O O Lu O O Lu O O O O Dy O Dy", "tags": "11100010101011010011110001001100010111001110101101010011110111000111000021212112221112111112212111112221211122222222222121111112212221112112122211111111111111111111", "positions_angstrom": [[6.986, 0.765, 9.251], [1.55, 8.524, 10.228], [8.749, 10.043, 10.532], [3.056, 2.138, 5.266], [9.836, 2.84, 7.559], [6.588, 8.017, 8.516], [9.873, 7.258, 12.438], [6.633, 6.939, 7.312], [2.936, 8.274, 9.372], [5.746, 5.693, 6.824], [2.982, 5.003, 11.737], [9.728, 3.36, 6.005], [8.552, 0.676, 13.044], [0.898, 7.863, 12.716], [7.892, 8.933, 8.361], [1.753, 5.643, 10.846], [4.562, 0.267, 6.434], [6.863, 2.815, 7.499], [5.145, 7.124, 11.091], [4.029, 3.685, 14.765], [6.037, 1.181, 11.794], [6.335, 7.265, 9.947], [1.737, 2.535, 6.1], [1.404, 1.349, 7.176], [3.181, 6.99, 6.679], [0.289, 5.596, 10.14], [0.522, 5.616, 8.508], [4.098, 9.515, 7.3], [9.124, 10.052, 12.073], [2.675, 9.996, 12.222], [2.936, 9.624, 8.452], [5.341, 8.984, 8.189], [10.031, 4.957, 6.13], [0.276, 10.256, 11.963], [1.696, 6.51, 6.278], [9.031, 3.488, 11.668], [4.491, 0.151, 14.063], [3.995, 8.152, 10.564], [3.284, 7.019, 8.314], [5.412, 4.876, 8.185], [6.912, 3.01, 16.515], [0.653, 1.669, 9.634], [4.397, 5.651, 11.202], [1.871, 3.975, 6.868], [2.487, 5.39, 15.987], [6.883, 3.196, 5.904], [1.41, 9.068, 11.745], [3.586, 5.225, 14.737], [3.531, 8.483, 6.178], [9.301, 9.263, 20.196], [0.426, 2.668, 5.144], [2.915, 10.414, 13.83], [5.512, 3.273, 8.299], [0.095, 1.511, 8.132], [9.908, 6.791, 10.878], [7.205, 7.029, 15.252], [9.88, 4.332, 10.561], [8.886, 8.536, 12.645], [6.562, 4.777, 5.775], [2.81, 3.419, 11.668], [9.554, 6.155, 13.59], [8.291, 10.339, 9.023], [9.449, 0.382, 8.034], [4.343, 6.039, 6.099], [8.344, 2.953, 5.297], [6.648, 1.807, 10.473], [5.555, 2.83, 9.831], [5.627, 7.598, 12.534], [0.892, 5.282, 6.97], [4.426, 1.811, 6.057], [4.299, 2.592, 7.48], [5.72, 2.302, 5.209], [7.483, 1.694, 23.426], [0.582, 2.9, 19.771], [2.23, 0.55, 23.845], [0.457, 7.91, 19.634], [3.982, 1.701, 23.425], [5.59, 8.63, 16.688], [8.252, 8.948, 15.917], [2.227, 5.804, 23.853], [0.48, 2.954, 21.847], [9.23, 8.244, 23.794], [0.009, 1.22, 19.057], [9.518, 0.04, 15.671], [3.971, 2.844, 19.668], [5.735, 0.55, 23.848], [1.898, 0.862, 16.794], [7.403, 6.624, 18.179], [2.348, 4.172, 20.202], [7.224, 2.853, 19.788], [9.977, 7.941, 15.669], [0.477, 5.479, 22.038], [3.978, 6.954, 23.423], [1.728, 0.256, 18.656], [9.23, 9.612, 22.316], [5.804, 6.596, 16.898], [7.752, 8.176, 19.615], [3.483, 3.423, 17.871], [9.29, 5.299, 18.293], [2.226, 6.956, 19.82], [9.228, 5.802, 23.856], [0.479, 1.697, 23.426], [5.731, 9.615, 22.32], [5.825, 9.024, 19.904], [5.73, 5.806, 23.852], [4.353, 6.744, 18.331], [9.043, 5.166, 16.198], [6.353, 4.546, 16.181], [7.482, 0.229, 22.028], [5.729, 2.992, 23.8], [9.231, 2.989, 23.808], [2.229, 9.618, 22.317], [2.227, 8.245, 23.789], [0.479, 8.205, 21.836], [7.48, 6.951, 23.425], [0.479, 0.232, 22.03], [9.23, 4.361, 22.333], [7.489, 2.952, 21.847], [5.726, 8.246, 23.795], [2.623, 9.084, 14.722], [3.981, 8.206, 21.837], [7.765, 3.288, 17.904], [7.857, 5.186, 14.628], [2.126, 9.395, 20.24], [3.844, 9.906, 18.4], [5.761, 10.346, 17.903], [7.667, 9.478, 17.921], [7.485, 8.201, 21.838], [3.979, 5.478, 22.04], [0.622, 3.545, 15.21], [3.983, 0.232, 22.032], [5.73, 4.366, 22.33], [2.232, 2.992, 23.8], [6.955, 9.71, 14.644], [9.129, 3.902, 20.088], [5.745, 4.057, 20.145], [0.478, 6.953, 23.422], [6.068, 1.592, 16.665], [3.813, 8.256, 19.66], [9.229, 0.545, 23.846], [9.267, 6.719, 19.837], [7.482, 5.478, 22.039], [2.227, 4.365, 22.329], [3.982, 2.954, 21.843], [5.216, 8.463, 14.362], [0.372, 6.491, 17.889], [4.639, 6.41, 15.131], [0.434, 5.857, 15.364], [0.886, 9.532, 15.916], [0.444, 4.033, 18.171], [6.462, 1.161, 13.827], [1.86, 1.148, 14.082], [7.799, 2.807, 15.137], [2.452, 2.757, 15.872], [8.111, 4.178, 12.844], [8.048, 2.583, 10.771], [1.469, 1.854, 11.493], [2.813, 5.561, 13.321], [5.774, 1.496, 19.372], [0.807, 9.073, 18.011], [10.243, 2.671, 12.425], [2.372, 5.408, 18.27], [2.409, 1.672, 19.925], [9.906, 1.925, 14.505]]}, "structure_after_r2SCAN": {"cell_angstrom": [10.5, 10.5, 29.0], "elements": "O O O O O Si Si O Si Si Si Si O O O O O O Si O O O Si O Si Si O Si Si O O O O O O Si O O O O Si O O O O Si Si Si O O O Si Si Si O O O O O O O Si O O O Si O O Si Si O O Hf Hf O Hf Hf O Hf O O O O O Hf O O O O Hf O O Hf Hf Hf Hf Hf O Hf O O Hf Hf O O O O O O O O Hf O O Hf O Hf O O O O O Hf O O Hf O O O O O Hf O O O O Hf O Hf O O O Hf O Lu O O Dy Lu O Dy O O Lu O O Lu O O O O Dy O Dy", "tags": "11100010101011010011110001001100010111001110101101010011110111000111000021212112221112111112212111112221211122222222222121111112212221112112122211111111111111111111", "positions_angstrom": [[7.022, 0.677, 9.314], [1.551, 8.466, 10.132], [8.844, 9.852, 10.545], [3.056, 2.138, 5.266], [9.836, 2.84, 7.559], [6.588, 8.017, 8.516], [10.203, 7.114, 12.448], [6.633, 6.939, 7.312], [2.971, 8.255, 9.342], [5.746, 5.693, 6.824], [3.148, 4.906, 11.638], [9.728, 3.36, 6.005], [8.652, 0.43, 13.068], [1.195, 7.8, 12.65], [7.892, 8.933, 8.361], [1.894, 5.613, 10.838], [4.562, 0.267, 6.434], [6.863, 2.815, 7.499], [5.216, 7.106, 11.052], [4.602, 3.298, 14.378], [6.191, 1.301, 11.838], [6.388, 7.248, 9.924], [1.737, 2.535, 6.1], [1.404, 1.349, 7.176], [3.181, 6.99, 6.679], [0.426, 5.552, 10.125], [0.522, 5.616, 8.508], [4.098, 9.515, 7.3], [9.273, 9.87, 12.068], [2.861, 9.978, 11.95], [2.936, 9.624, 8.452], [5.341, 8.984, 8.189], [10.031, 4.957, 6.13], [0.412, 10.152, 11.958], [1.696, 6.51, 6.278], [9.229, 3.342, 11.532], [4.807, 0.047, 13.886], [4.004, 8.082, 10.555], [3.284, 7.019, 8.314], [5.412, 4.876, 8.185], [7.519, 2.768, 16.29], [0.676, 1.621, 9.619], [4.545, 5.605, 11.158], [1.871, 3.975, 6.868], [3.157, 4.868, 15.827], [6.883, 3.196, 5.904], [1.564, 9.014, 11.637], [4.144, 4.839, 14.5], [3.531, 8.483, 6.178], [10.033, 8.685, 19.829], [0.426, 2.668, 5.144], [3.288, 10.225, 13.545], [5.512, 3.273, 8.299], [0.095, 1.511, 8.132], [10.056, 6.741, 10.88], [7.78, 6.789, 15.054], [10.094, 4.244, 10.514], [9.164, 8.367, 12.815], [6.562, 4.777, 5.775], [2.981, 3.333, 11.46], [10.065, 5.872, 13.467], [8.341, 10.289, 9.056], [9.449, 0.382, 8.034], [4.343, 6.039, 6.099], [8.344, 2.953, 5.297], [6.754, 1.812, 10.454], [5.655, 2.835, 9.826], [5.752, 7.635, 12.451], [0.892, 5.282, 6.97], [4.426, 1.811, 6.057], [4.299, 2.592, 7.48], [5.72, 2.302, 5.209], [8.252, 1.021, 23.093], [1.344, 2.298, 19.44], [2.999, -0.123, 23.513], [1.192, 7.357, 19.266], [4.751, 1.028, 23.093], [5.774, 8.07, 16.562], [8.88, 8.582, 15.503], [2.996, 5.131, 23.521], [1.249, 2.281, 21.514], [9.999, 7.57, 23.462], [0.802, 0.65, 18.66], [10.127, -0.331, 15.349], [4.745, 2.199, 19.321], [6.504, -0.123, 23.516], [2.715, 0.37, 16.484], [8.01, 6.115, 17.933], [3.125, 3.552, 19.893], [8.0, 2.203, 19.465], [10.601, 7.564, 15.46], [1.247, 4.806, 21.706], [4.747, 6.281, 23.09], [2.585, -0.303, 18.335], [10.0, 8.938, 21.984], [6.391, 6.176, 16.685], [8.436, 7.612, 19.292], [4.192, 2.837, 17.576], [9.999, 4.739, 18.027], [2.948, 6.426, 19.542], [9.997, 5.129, 23.523], [1.248, 1.024, 23.094], [6.5, 8.942, 21.988], [6.552, 8.331, 19.748], [6.499, 5.133, 23.52], [5.058, 6.085, 18.178], [9.672, 4.807, 15.981], [6.902, 4.254, 15.967], [8.252, -0.444, 21.695], [6.498, 2.319, 23.468], [10.0, 2.316, 23.476], [2.998, 8.944, 21.984], [2.996, 7.572, 23.456], [1.248, 7.532, 21.504], [8.25, 6.278, 23.093], [1.248, -0.441, 21.698], [9.999, 3.688, 22.001], [8.258, 2.278, 21.514], [6.495, 7.573, 23.462], [3.152, 8.779, 14.314], [4.75, 7.533, 21.504], [8.451, 2.939, 17.628], [8.422, 4.944, 14.449], [2.884, 8.822, 19.912], [4.655, 9.554, 18.201], [6.45, 9.925, 17.223], [8.235, 8.92, 17.477], [8.254, 7.528, 21.506], [4.748, 4.805, 21.707], [1.192, 3.184, 15.002], [4.752, -0.441, 21.7], [6.499, 3.693, 21.998], [3.001, 2.318, 23.468], [7.066, 9.715, 15.163], [9.896, 3.272, 19.788], [6.507, 3.38, 19.839], [1.247, 6.28, 23.09], [6.585, 1.444, 16.324], [4.595, 7.734, 19.33], [9.998, -0.128, 23.514], [9.983, 6.146, 19.514], [8.251, 4.805, 21.707], [2.996, 3.691, 21.997], [4.751, 2.281, 21.511], [5.407, 8.28, 14.363], [1.105, 5.955, 17.581], [5.205, 6.023, 14.837], [1.101, 5.45, 15.178], [1.474, 9.175, 15.639], [1.174, 3.493, 17.88], [6.703, 1.147, 13.848], [2.188, 0.865, 13.926], [8.403, 2.609, 14.916], [3.04, 2.364, 15.629], [8.304, 4.101, 12.641], [8.24, 2.475, 10.616], [1.689, 1.73, 11.359], [3.072, 5.284, 13.29], [6.627, 0.877, 18.913], [1.629, 8.537, 17.661], [10.402, 2.476, 12.301], [3.091, 4.85, 18.067], [3.154, 1.091, 19.656], [10.395, 1.614, 14.329]]}, "notes_on_the_results": {"known_limit": "Where our DFT code holds a lanthanide's 4f shell in the core, it uses pslibrary's PAW files with an added f projector. That projector was set by agreement with VASP, so a repeat in VASP isn't wholly independent. "}, "run_times": ["melt and quench of 2 cells with the learned potential PET-MAD, 64 runs (164 atoms): 3,044 to 5,144 s each on 4 vCPUs (AMD EPYC).", "r²SCAN relaxation in our DFT code, 128 runs (164 atoms): 127 to 1,263 s each on 16 vCPUs (AMD EPYC, Intel Xeon).", "HSE06 single point in our DFT code, 4 runs (164 atoms): 567 to 900 s each on 16 vCPUs (AMD EPYC)."]}